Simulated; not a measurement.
{"formula": "Cu3PdBr8", "space_group": "C2/m", "property": "magnetic ground state among collinear orders", "method": {"name": "r²SCAN+U+rVV10 (U = 3 eV on Cu)", "program": "dft", "known_error": "It can choose the wrong order, or give one to a crystal that really has none, and on three antiferromagnets of divalent Cu in our tests, r²SCAN with a U made the strongest coupling 1.3 to 1.9 times the measured one. Its competing phases and elements may have used any of our builds. Put on one zero, their energies agreed within 0.13 meV per atom in nine of ten, but about one magnetic run in fifty ended in another state."}, "notes": ["The moments are spins alone, and a site's is that within a sphere whose radius is about 0.4 of its atom's shortest bond.", "A label such as Cu1 counts that element's sites, in the structure's order.", "In our tests on five chlorides and bromides, the gap in r²SCAN with a U was up to 1.5 eV too narrow.", "Where Cu is beyond divalent, the gap and the moments can be false: r²SCAN with a U gave both to LaCuO₃, whose films are paramagnetic metals (Wang et al., arXiv:2504.07369, 2025)."], "caution": "Some of these results are doubtful; see the notes after them.", "structure": {"cell": {"a": 14.494, "b": 6.996, "c": 7.091, "beta": 121.09}, "sites": [["Cu", "2a", 0, 0, 0], ["Cu", "4e", 0.25, 0.25, 0], ["Pd", "2b", 0, 0.5, 0], ["Br", "4i", 0.2318, 0, 0.7476], ["Br", "4i", 0.2536, 0, 0.2412], ["Br", "8j", -0.0039, 0.2484, 0.758]], "relaxed_in": "r²SCAN+U+rVV10 (U = 3 eV on Cu)", "starting_structure": "a calculated one from the Alexandria database"}, "values": {"magnetic_order": "antiferromagnetic", "kind_of_order_is_decided_in_this_method": true, "net_moment_μB_per_formula_unit": 0.0, "site_moments_μB": {"Cu1": [0.48, -0.48], "Cu2": [0.46, -0.46], "Br1": [0.16, -0.16, 0.0], "Br2": [0.17, -0.17, 0.0], "Br3": [0.08, -0.08]}, "list_of_orders": [{"order": "the ground state's order (spins opposed in half of the Cu2–Cu2 pairs at 3.52 Å, 3/4 of the Cu1–Cu2 pairs at 4.01 Å and 1/4 at 6.34 Å)", "energy_meV_per_magnetic_atom": -25}, {"order": "spins opposed in half of the Cu2–Cu2 pairs at 3.52 Å, 1/4 of the Cu1–Cu2 pairs at 4.01 Å and 3/4 at 6.34 Å", "energy_meV_per_magnetic_atom": -24}, {"order": "spins opposed in half of the Cu2–Cu2 pairs at 3.52 Å, 1/4 of the Cu1–Cu2 pairs at 4.01 Å and 1/4 at 6.34 Å", "energy_meV_per_magnetic_atom": -17.2}, {"order": "parallel spins", "energy_meV_per_magnetic_atom": 0}, {"order": "spins opposed in all of the Cu2–Cu2 pairs at 3.52 Å, half of the Cu1–Cu2 pairs at 4.01 Å and half at 6.34 Å", "energy_meV_per_magnetic_atom": 9.8}]}, "ground_state": {"method": "r²SCAN+U+rVV10", "program": "dft", "energy_above_hull_meV_per_atom": 9}, "notes_on_the_results": {"notes": ["By their coarse meshes of k-points, the list's energies can be several meV off.", "Spins are opposed in half of the Cu2–Cu2 pairs at 3.50 Å and in 3/4 of the Cu1–Cu2 pairs at 4.02 Å.", "This is the lowest state found from 19 collinear starts. The list's distances and energies, per Cu, are from rougher runs with fewer k-points, on the structure relaxed from parallel spins. With the two compared states relaxed and with the full k-points, this state lies 28 meV per Cu below parallel spins. The list leaves out further states, from −8.1 up. In the list, the states at 0 and +9.8 are metals.", "By our own fit to the orders' energies, the couplings compete. So a non-collinear order, which this search leaves out, may be lower.", "In its magnetic order, a distortion shifts atoms by up to 0.02 Å, which is averaged out in the structure that is given. Before that averaging, Cu1 has 6 Br (4 at 2.42, 1 at 3.13 and 1 at 3.18 Å).", "The electrons with a U may settle in several states, and this is the lowest that a search found in this cell."]}}